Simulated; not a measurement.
{"formula": "CsK2In3F12", "space_group": "R-3m", "property": "orbital make-up of the electronic states", "method": {"name": "r²SCAN, with Löwdin's projections of the states", "program": "our DFT code", "known_error": "In our tests on 61 crystals, our DFT code and VASP agreed within 0.05 eV on a centre and 1 point on a share nine times in ten, but another choice of orbitals often changes a share by 10 to 60% of itself, and typically moves a centre by 0.1 eV, or by 0.3 for an early metal's d and 0.7 for a metal's p."}, "notes": ["Our DFT code projects the states on free atoms' orbitals, made orthogonal by Löwdin's method, and our own script averages over energy, so counts and shares are approximate.", "A shell's centre is the mean energy of the middle 80% of its filled states, over all its element's atoms, and its marks are the means around their 10% and 90% points. Its count includes its share of the bonds, so a formally empty shell has one too.", "What a shell has below the lowest energy that is counted, as in the 2s bands of N, O and F, is left out, so its count can be short.", "Energies are from the valence-band top, and states are counted down to −12 eV, or −17 for Cs 5p, K 3p and In 5s. A shell may have gaps between its marks, so its centre is a mean and needn't be a level. Weight in a distant band can pull a mark far out, and the centre too.", "The shares of the highest filled and the lowest empty state are means over any states that are degenerate with them. Those within 0.3 eV can differ, since a flatter band nearby can outweigh that state.", "The empty d shell of Cs isn't projected on, so the other atoms' shares take in part of that weight.", "These states are calculated without spin–orbit coupling, which would split Cs 5p and In 5p.", "The remaining notes are on the crystal's structure and ground state.", "The gap of a halide in r²SCAN is typically 25 to 35% too narrow, by our tests."], "caution": "Some of these results are doubtful; see the notes after them.", "values": {"filled_shells": {"Cs 5p": {"electrons_per_atom": 5.9, "centre_eV": -3.84, "lower_mark_eV": -4.1, "upper_mark_eV": -1.9}, "K 3p": {"electrons_per_atom": 6.0, "centre_eV": -9.7, "lower_mark_eV": -9.7, "upper_mark_eV": -9.7}, "In 5s": {"electrons_per_atom": 0.4, "centre_eV": -4.09, "lower_mark_eV": -4.6, "upper_mark_eV": -2.2}, "In 5p": {"electrons_per_atom": 0.5, "centre_eV": -2.48, "lower_mark_eV": -4.0, "upper_mark_eV": -1.0}, "F 2p": {"electrons_per_atom": 5.7, "centre_eV": -1.2, "lower_mark_eV": -3.3, "upper_mark_eV": -0.2}}, "shares_within_0.3_eV_of_the_valence_band_top_percent": {"F 2p": 96, "the rest": 4}, "shares_within_0.3_eV_of_the_conduction_band_bottom_percent": {"In 5s": 40, "F 2p": 12, "In 5p": 1, "the rest": 47}, "shares_of_the_highest_filled_state_percent": {"F 2p": 92, "the rest": 8}, "shares_of_the_lowest_empty_state_percent": {"In 5s": 37, "F 2p": 10, "the rest": 52}}, "structure": {"cell": {"a": 7.98, "c": 19.029}, "sites": [["Cs", "3a", 0, 0, 0], ["K", "6c", 0, 0, 0.3615], ["In", "9d", 0.5, 0, 0.5], ["F", "18h", 0.1264, 0.8736, 0.1452], ["F", "18h", 0.1347, 0.8653, 0.73]], "relaxed_in": "r²SCAN", "starting_structure": "a calculated one from the Alexandria database"}, "ground_state": {"method": "r²SCAN", "program": "our DFT code", "energy_above_hull_meV_per_atom": 51, "magnetic_order": "none"}, "notes_on_the_results": {"notes": ["The highest energy at which Cs 5p holds most of the states is −3.79 eV, with no empty range between that and the next filled states. The highest energy at which K 3p holds most of the states is −9.59 eV, and the next band begins 4.90 eV above that.", "The rest of the states lies in shells that aren't named, such as most elements' outer s, or in no orbital, as between the atoms. At the conduction-band bottom it is so large that the named shells are a poor description. Most metals' empty p shells aren't projected on, so their neighbours' counts and shares take in part of that weight."]}, "run_times": {"this_property": ["Our DFT code, r²SCAN single point with density of states (18 atoms, 4×4×4 k-mesh, 9×9×9 k-mesh for the density of states): 2.0 min on 16 vCPUs (Intel Xeon)."]}}